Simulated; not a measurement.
{"formula": "Ba2MgAu3In4", "space_group": "P-4m2", "property": "Mössbauer parameters", "of": {"nucleus": "197Au"}, "method": {"name": "r²SCAN", "program": "dft", "known_error": "Those of linear gold(I) were 11 to 38% too small, and those of square-planar gold(III) up to 1.9 mm/s off, most of all where the measured one is near zero."}, "notes": ["Spin–orbit coupling is left out, which can move the gradients at and beside Au and In. In our tests it moved some heavy elements' by next to nothing, and Bi's in Bi₂Se₃ by over half.", "The line was fitted to shifts from −1.47 to +2.45 mm/s, so one outside that range may be further off."], "caution": "Some of these results are doubtful; see the notes after them.", "structure": {"cell": {"a": 4.746, "c": 11.896}, "sites": [["Ba", "2g", 0, 0.5, 0.2538], ["Mg", "1a", 0, 0, 0], ["Au", "1b", 0.5, 0.5, 0], ["Au", "2g", 0, 0.5, 0.6307], ["In", "1c", 0.5, 0.5, 0.5], ["In", "1d", 0, 0, 0.5], ["In", "2g", 0, 0.5, 0.8652]], "relaxed_in": "r²SCAN", "starting_structure": "a calculated one from the Alexandria database"}, "values": {"sites": {"Au1": {"isomer_shift_mm_per_s": null, "quadrupole_splitting_mm_per_s": 0.09, "Vzz_1e21_V_per_m2": 0.85, "asymmetry": 0, "Vzz_axis": "along c"}, "Au2": {"isomer_shift_mm_per_s": null, "quadrupole_splitting_mm_per_s": -0.4, "Vzz_1e21_V_per_m2": -3.57, "asymmetry": 0.6, "Vzz_axis": "along c (towards a neighbouring In)"}}}, "ground_state": {"method": "r²SCAN", "program": "dft", "energy_above_hull_meV_per_atom": 65, "magnetic_order": "none"}, "notes_on_the_results": {"notes": ["The parameters are for atoms at rest. Velocities are for the γ ray of 77.3 keV. The splitting has the sign of eQVzz, for the ground level's tabulated quadrupole moment Q of +547 mb (Stone, IAEA, INDC(NDS)-0833, 2021). A site's number counts its element's sites in the structure's order.", "At Au1 the isomer shift comes out as +3.07 mm/s.", "At Au1, a coarser mesh of k-points changes the quadrupole splitting by 0.01 mm/s.", "At Au2 the isomer shift comes out as +4.22 mm/s.", "At Au2, a coarser mesh of k-points changes the quadrupole splitting by 0.03 mm/s.", "By Löwdin's projections in the DFT code, Au1's d orbitals hold 9.69 electrons, and dxy + dx²−y² − (dxz + dyz)/2 − dz² is +0.01, with z along the axis of Vzz; Au2's d orbitals hold 9.63 electrons, and dxy + dx²−y² − (dxz + dyz)/2 − dz² is −0.01, with z along the axis of Vzz. These counts move charge from anions to cations, so they compare only between sites with like neighbours, and to about 0.03 electron. A positive imbalance makes Vzz more positive, but uneven p orbitals, which aren't counted, often outweigh it.", "The isomer shift is against a source in Pt, from the density at the nucleus by a straight line that is fitted to the measured shifts of 12 sites. It misses those by nearly a fifth of their range, so the shift isn't given as a value."]}, "run_times": {"this_property": ["r²SCAN single point with electric field gradients (10 atoms, 1,440 k-points): 1.9 min on 4 vCPUs (Intel Xeon).", "r²SCAN single point with electric field gradients on a coarser k-mesh as a check (10 atoms, 726 k-points): 92 s on 4 vCPUs (Intel Xeon).", "r²SCAN single point (10 atoms, 384 k-points): 36 s on 4 vCPUs (AMD EPYC).", "Together these used 16 vCPU-minutes."]}}